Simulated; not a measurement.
{"formula": "MnPt6Au", "space_group": "P4/mmm", "property": "magnetic ground state among collinear orders", "method": {"name": "r²SCAN", "program": "dft", "known_error": "On metals of V to Ni other than oxides and halides in our tests, it told rightly whether a magnet has a net moment or is an antiferromagnet in 82 of 96, made strong magnets' net moments 14% too large on average, and gave moments to 13 of 22 that have no magnetic order. Its competing phases and elements may have used any of our builds. Put on one zero, their energies agreed within 0.13 meV per atom in nine of ten, but about one magnetic run in fifty ended in another state."}, "notes": ["The moments are spins alone, and a site's is that within a sphere whose radius is about 0.4 of its atom's shortest bond.", "A label such as Pt1 counts that element's sites, in the structure's order.", "The values with spin–orbit coupling rest on a further run, with no atom moved and the spins started along c. All the others leave it out.", "Plain r²SCAN's moments in the antiferromagnetic metals that we tested were about right where the measured ones are large, but 1 to 2 μB too high where those are about 2 μB or less. Plain r²SCAN also gives moments, small or large, to many metals that have no magnetic order."], "caution": "Some of these results are doubtful; see the notes after them.", "values": {"magnetic_order": "antiferromagnetic", "kind_of_order_is_decided_in_this_method": true, "net_moment_μB_per_formula_unit": 0.0, "site_moments_μB": {"Mn": [4.05, -4.05], "Pt1": [0.29, -0.29], "Pt3": [0.17, -0.17]}, "with_spin_orbit": {"sizes_of_spin_moments_μB": {"Mn": 4.03, "Pt": {"from": 0.0, "to": 0.23}}}, "without_it_on_the_same_k_points": {"sizes_of_spin_moments_μB": {"Mn": 4.04, "Pt": {"from": 0.0, "to": 0.28}}}, "list_of_orders": [{"order": "the ground state's order (spins opposed in none of the Mn–Mn pairs at 3.92 Å and all at 8.00 Å)", "energy_meV_per_magnetic_atom": -12.2}, {"order": "parallel spins", "energy_meV_per_magnetic_atom": 0}, {"order": "spins opposed in half of the Mn–Mn pairs at 3.92 Å and none at 8.00 Å", "energy_meV_per_magnetic_atom": 25}, {"order": "spins opposed in half of the Mn–Mn pairs at 3.92 Å and all at 8.00 Å", "energy_meV_per_magnetic_atom": 35}, {"order": "spins opposed in all of the Mn–Mn pairs at 3.92 Å and none at 8.00 Å", "energy_meV_per_magnetic_atom": 93}]}, "structure": {"cell": {"a": 3.934, "c": 7.948}, "sites": [["Mn", "1a", 0, 0, 0], ["Pt", "1c", 0.5, 0.5, 0], ["Pt", "1d", 0.5, 0.5, 0.5], ["Pt", "4i", 0, 0.5, 0.2414], ["Au", "1b", 0, 0, 0.5]], "relaxed_in": "r²SCAN", "starting_structure": "a calculated one from the Alexandria database"}, "ground_state": {"method": "r²SCAN", "program": "dft", "energy_above_hull_meV_per_atom": 30}, "notes_on_the_results": {"notes": ["By their coarse meshes of k-points, the list's energies can be several meV off.", "Spins are parallel out to 7.87 Å, and opposed in all of the Mn–Mn pairs at 7.95 Å and in none at 8.80 Å. The spins form alternating (001) layers, 7.9 Å apart.", "This is the lowest state found from six collinear starts. The list's distances and energies, per Mn, are from rougher runs with fewer k-points, on the structure relaxed from parallel spins. With the two compared states relaxed and with the full k-points, this state lies 9.1 meV per Mn below parallel spins. The list leaves out further states, from +105 up."]}}